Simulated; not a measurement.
{"formula": "Ti4SiC2", "space_group": "Cmcm", "property": "optical response and colour of a metal", "method": {"name": "r²SCAN", "program": "dft", "known_error": "In our tests on 21 metals, its reflectance near 633 nm missed the measured one by 4 percentage points in the median, but by 19 to 28 in copper, TiN and AuAl₂, and in an earlier test by 38 in VN."}, "notes": ["The spectrum is that of independent particles, without local fields or spin–orbit coupling. The free electrons' damping isn't calculated, but taken as 0.1 eV. The transitions between bands are smeared by 0.1 eV, and their lifetimes, which would smooth peaks and dips, are left out.", "A reflectance is a flat surface's at normal incidence, and the colour is that of its mirror reflection in daylight. They and ε are means over polarisations. The film is free-standing and has that mean ε, and the sunlight is AM1.5G. The sphere is far smaller than the wavelength, and a value for a range is a mean over photon energy. The dip is the lowest clear local minimum from 390 to 750 nm, and its place is only rough.", "The lowest plasmon is taken as the first energy at which ε₁ rises through zero with an ε₂ under 2, or under 5 if that zero is sharp. The strongest peak of energy loss can lie far higher. Over 8 eV ε₁ often grazes zero, so the plasmon can be many eV wide, and another zero could have counted. Its energy hasn't been tested against measurement."], "values": {"unscreened_plasma_energy_of_free_electrons_eV": 3.29, "least_unscreened_plasma_energy_over_polarisations_eV": 2.62, "polarisation_of_plasmon_and_onset": "along a", "lowest_plasmon_eV": 20.17, "interband_onset_eV": null, "reflectance_percent": {"450 nm": 49, "550 nm": 48, "633 nm": 44, "650 nm": 44}, "permittivity_at_633_nm": {"ε1": 9.9, "ε2": 16}, "dip_in_reflectance": {"wavelength_nm": 660, "reflectance_percent": 43}, "interband_ε2": {"0.5 eV": 49, "0.75 eV": 35, "1 eV": 26, "1.25 eV": 20, "1.5 eV": 16, "2 eV": 16, "3 eV": 17, "5 eV": 11}, "colour_CIELAB": {"L*": 74, "a*": -1, "b*": -2, "C*": 2}, "sunlight_absorbed_by_an_opaque_piece_percent": 49, "daylight_through_a_10_nm_film_percent": 24, "width_of_hyperbolic_range_eV": 0.0, "absorption_of_a_small_sphere_in_water_um2_per_um3": {"400 to 700 nm": 12, "700 to 1350 nm": 6.4}, "mean_interband_ε2_from_800_to_2500_nm": 28}, "structure": {"cell": {"a": 3.14, "b": 10.388, "c": 10.898}, "sites": [["Ti", "4a", 0, 0, 0], ["Ti", "4c", 0, 0.4197, 0.25], ["Ti", "8f", 0, 0.2623, 0.6062], ["Si", "4c", 0, 0.1097, 0.25], ["C", "8f", 0, 0.365, 0.0606]], "relaxed_in": "r²SCAN", "starting_structure": "a calculated one from the Alexandria database"}, "ground_state": {"method": "r²SCAN", "program": "dft", "energy_above_hull_meV_per_atom": 47, "magnetic_order": "none"}, "notes_on_the_results": {"notes": ["The free electrons' plasma energy is 3.29 eV (4.3 along a, 2.7 along b and 2.6 along c). The plasmon is given for light polarised along a, where the crystal conducts best. That polarisation's ε₁ first rises through zero at 1.43 eV, but with an ε₂ of 18 that is too damped to count as a plasmon. The lowest zero that is sharp, or has little loss, is the plasmon at 20.17 eV.", "Up to 8 eV, the mean ε₂ of the transitions between bands has a local peak of 19 at 2.7 eV. For light polarised along a, the ε₂ of the transitions between bands is already over 1 at 0.3 eV, the lowest energy that is looked at, so no onset is given. A clear window, in which it stays under 1 just above the plasmon, is looked for only where the plasmon lies under 5 eV.", "The absorption of a small sphere of it in water has no strong, clear peak between 0.5 and 5 eV, but rises to 41 μm² per μm³ by 5 eV. The sphere's plasmon needs ε₁ near −3.5 and a small ε₂.", "From 0.42 eV to 1.43 eV, ε₁ is negative for one polarisation and positive for another, and that is the widest of several such stretches. But to count as hyperbolic it has to be larger in size than ε₂ in both, and no such range is 0.05 eV wide. Within that stretch it comes nearest at 0.76 eV, where ε is −20 + 38i along a, −8.1 + 37i along b and 9.7 + 35i along c."]}, "run_times": {"this_property": ["r²SCAN single point with independent-particle optics (14 atoms, 324 k-points, 97 empty bands): 27 min on 4 vCPUs (AMD EPYC)."]}}